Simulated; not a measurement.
{"formula": "PtZn2Ga", "space_group": "C2/m", "property": "relaxed structure and formation energy", "method": {"name": "r²SCAN", "program": "our DFT code", "known_error": "On alloys and other crystals with few anions or none in our tests, it missed measured formation enthalpies by 0.05 eV per atom and volumes by 1.5% on average. Its competing phases and elements may have used any of our builds. Put on one zero, their energies agreed within 0.13 meV per atom in nine of ten, but about one magnetic run in fifty ended in another state."}, "notes": ["A learned potential took the relaxation's first steps, and DFT finished it. No distortion of lower symmetry was looked for, except any that an order of spins or orbitals brings, so the crystal may be unstable against one.", "The values with spin–orbit coupling rest on a further run, with no atom moved. All the others leave it out. In our tests on six compounds, our DFT code and VASP differed by 0.01 eV per atom on average in the coupling's effect on the formation energy.", "The hull is built from a list of measured and predicted phases of these elements, in the same method. Most of those were relaxed by a learned potential and then loosely by DFT, which in a few left the potential's cell as it was.", "In our tests the cohesive energies of 22 transition metals missed by 0.4 eV per atom on average, and a compound carries its elements' errors in proportion.", "The states at the Fermi level are averaged over about 0.1 eV.", "A label such as Zn1 counts that element's sites, in the structure's order.", "The formation energy is relative to fcc Pt, hcp Zn and α-Ga."], "structure": {"cell": {"a": 9.296, "b": 4.24, "c": 7.756, "beta": 125.74}, "sites": [["Pt", "4i", 0.3238, 0, 0.287], ["Zn", "2a", 0, 0, 0], ["Zn", "2c", 0, 0, 0.5], ["Zn", "4i", 0.3527, 0, 0.6394], ["Ga", "4i", 0.3153, 0, 0.9501]], "relaxed_in": "r²SCAN", "before_relaxation": {"source": "a calculated one from the Alexandria database", "space_group": "C2/m", "cell": {"a": 9.415, "b": 4.302, "c": 7.821, "beta": 125.61}, "sites": [["Pt", "4i", 0.3236, 0, 0.2863], ["Zn", "2a", 0, 0, 0], ["Zn", "2c", 0, 0, 0.5], ["Zn", "4i", 0.3541, 0, 0.6399], ["Ga", "4i", 0.3129, 0, 0.9476]]}}, "values": {"formation_energy_eV_per_atom": -0.401, "energy_above_hull_meV_per_atom": 67, "cohesive_energy_eV_per_atom": 3.27, "band_gap_eV": 0.0, "states_at_fermi_level_per_eV_per_atom": 0.23, "unenhanced_sommerfeld_coefficient_mJ_per_K2_per_mol_of_atoms": 0.53, "density_g_per_cm3": 10.59, "volume_Å3_per_atom": 15.51, "magnetic_order": "none", "formation_energy_with_spin_orbit_eV_per_atom": -0.389, "band_gap_with_spin_orbit_eV": 0.0, "states_at_fermi_level_with_spin_orbit_per_eV_per_atom": 0.23, "dimensions_of_bonding": 3, "is_polar": false, "nearest_neighbours_Å": {"Pt–Zn": 2.49, "Pt–Ga": 2.57}, "neighbours": {"Pt": "7 Zn at 2.49 to 2.93 Å, 3 Ga (1 at 2.57 and 2 at 2.60 Å) and 1 Pt at 3.00 Å", "Zn1": "2 Pt at 2.49 Å, 6 Ga (4 at 2.61 and 2 at 3.17 Å) and 4 Zn at 3.12 Å", "Zn2": "4 Pt at 2.60 Å, 6 Zn (2 at 2.79 and 4 at 3.04 Å) and 2 Ga at 2.97 Å", "Zn3": "4 Pt (1 at 2.59, 1 at 2.71 and 2 at 2.93 Å), 2 Ga at 2.63 and 2.86 Å and 7 Zn at 2.79 to 3.12 Å", "Ga": "3 Pt (1 at 2.57 and 2 at 2.60 Å), 6 Zn at 2.61 to 3.17 Å and 3 Ga (2 at 2.77 and 1 at 3.05 Å) [distorted anticuboctahedron]"}, "lowest_mixture_of_other_formulas": [{"formula": "PtGa2", "space_group": "Fm-3m", "share_of_atoms": 0.375, "formation_energy_eV_per_atom": -0.63, "structure_is_from": "the Materials Project"}, {"formula": "Pt2Zn11", "space_group": "I-43m", "share_of_atoms": 0.325, "formation_energy_eV_per_atom": -0.306, "structure_is_by_analogy": true}, {"formula": "PtZn3", "space_group": "I4/mmm", "share_of_atoms": 0.3, "formation_energy_eV_per_atom": -0.441, "structure_is_from": "the Materials Project"}], "energy_above_that_mixture_meV_per_atom": 67}, "notes_on_the_results": {"notes": ["Another structure of this formula, one from Alexandria in space group P6_3/mmc, lies 65 meV per atom below the crystal. That structure has a formation energy of −0.466 eV per atom and 15.6 Å³ per atom, and is listed with 8 atoms in its primitive cell. On its own mesh of k-points, that structure's gap is zero in r²SCAN.", "No lower state came from starting with parallel spins."]}, "run_times": {"relaxation_and_ground_state": ["The learned potential PET-MAD, first guess at the structure, which DFT may not use (8 atoms): 11 s on 4 vCPUs (Intel Xeon).", "Our DFT code, r²SCAN single point, 4 runs (8 atoms): from 14 s (288 k-points, light settings) to 43 s (288 k-points, spin-polarised, light settings) on 4 vCPUs (Intel Xeon), summing to 1.8 min.", "Our DFT code, r²SCAN single point (8 atoms, 768 k-points): 5 s on 16 vCPUs (AMD EPYC).", "Our DFT code, r²SCAN relaxation, 2 runs (8 atoms): 13 s (768 k-points, 4 steps) and 22 s (324 k-points, 5 steps) on 16 vCPUs.", "Our DFT code, r²SCAN single point with band energies (8 atoms, 375 k-points, bands at 505 k-points): 8 s on 16 vCPUs (AMD EPYC).", "Our DFT code, r²SCAN single point with density of states (8 atoms, 196 k-points, 1,568-point k-mesh for the density of states): 15 s on 16 vCPUs (Intel Xeon).", "Our DFT code, r²SCAN+SOC single point with density of states (8 atoms, 196 k-points, 1,568-point k-mesh for the density of states): 19 s on 16 vCPUs (AMD EPYC).", "Together these used 30 vCPU-minutes."]}}